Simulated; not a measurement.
{"formula": "Na3Ni2RuO6", "space_group": "C2/m", "property": "relaxed structure and formation energy", "method": {"name": "r²SCAN+U (U = 2.4 eV on Ni)", "program": "dft", "known_error": "On oxides and halides with a U in our tests, it missed measured formation enthalpies by 0.03 eV per atom and volumes by 1% on average. Its competing phases and elements may have used any of our builds. Put on one zero, their energies agreed within 0.13 meV per atom in nine of ten, but about one magnetic run in fifty ended in another state."}, "notes": ["A learned potential took the relaxation's first steps, and DFT finished it. No distortion of lower symmetry was looked for, except any that an order of spins or orbitals brings, so the crystal may be unstable against one.", "The hull is built from a list of measured and predicted phases of these elements, in the same method. Most of those were relaxed by a learned potential and then loosely by DFT, which in a few left the potential's cell as it was.", "The energies of the metals with a U, and of O₂, F₂ and Cl₂, each have a shift that is fitted to measured formation enthalpies.", "A label such as Na1 counts that element's sites, in the structure's order.", "The formation energy is relative to bcc Na, Ni's fitted energy, hcp Ru and O₂'s fitted energy.", "Our list of phases has no other structure of this formula, so none was compared.", "Its gap is called direct or indirect in the zone of the magnetic cell, which is twice as large as the crystal's primitive cell and folds its bands.", "The calculation leaves out spin–orbit coupling, which is strong on Ru, and can change or remove the moments, and with them the order and any gap.", "r²SCAN+U can choose the wrong magnetic order, or give one to a crystal that really has none."], "caution": "Some of these results are doubtful; see the notes after them.", "structure": {"cell": {"a": 5.261, "b": 9.111, "c": 5.539, "beta": 108.49}, "sites": [["Na", "2a", 0, 0, 0], ["Na", "4g", 0, 0.3277, 0], ["Ni", "4h", 0, 0.1664, 0.5], ["Ru", "2d", 0, 0.5, 0.5], ["O", "4i", 0.2518, 0, 0.7029], ["O", "8j", 0.2262, 0.3416, 0.7032]], "relaxed_in": "r²SCAN+U (U = 2.4 eV on Ni)", "before_relaxation": {"source": "a calculated one from the Open Quantum Materials Database", "space_group": "C2/m", "cell": {"a": 5.241, "b": 9.101, "c": 5.553, "beta": 108.33}, "sites": [["Na", "2a", 0, 0, 0], ["Na", "4g", 0, 0.3279, 0], ["Ni", "4h", 0, 0.1663, 0.5], ["Ru", "2d", 0, 0.5, 0.5], ["O", "4i", 0.2515, 0, 0.7073], ["O", "8j", 0.2285, 0.3407, 0.7061]]}}, "values": {"formation_energy_eV_per_atom": -1.546, "energy_above_hull_meV_per_atom": 0, "band_gap_eV": 0.93, "gap_is_direct": false, "least_direct_gap_eV": 1.18, "density_g_per_cm3": 5.06, "volume_Å3_per_atom": 10.49, "magnetic_order": "antiferromagnetic", "kind_of_order_is_decided_in_this_method": false, "net_moment_μB_per_formula_unit": 0.0, "dimensions_of_bonding": 3, "is_polar": false, "nearest_neighbours_Å": {"Ru–O": 1.97, "Ni–O": 2.09, "Na–O": 2.32}, "neighbours": {"Na1": "6 O (4 at 2.32 and 2 at 2.42 Å) [NaO₆ octahedron, angles 77 to 103°]", "Na2": "6 O (2 at 2.32, 2 at 2.35 and 2 at 2.38 Å) [NaO₆ octahedron, angles 76 to 101°]", "Ni": "6 O at 2.09 Å [NiO₆ octahedron, angles 81 to 96°]", "Ru": "6 O (2 at 1.97 and 4 at 1.98 Å) [RuO₆ octahedron, angles 86 to 94°]", "O1": "1 Ru at 1.97 Å, 2 Ni at 2.09 Å and 3 Na (2 at 2.35 and 1 at 2.42 Å)", "O2": "1 Ru at 1.98 Å, 2 Ni at 2.09 Å and 3 Na (2 at 2.32 and 1 at 2.38 Å)"}, "shortest_distances_of_other_pairs_Å": {"Na–Na": 2.99, "Ni–Ni": 3.03, "Ni–Ru": 3.04, "Na–Ni": 3.14, "Na–Ru": 3.16}, "lowest_mixture_of_other_formulas": [{"formula": "Na3RuO4", "space_group": "C2/m", "share_of_atoms": 0.667, "formation_energy_eV_per_atom": -1.672, "structure_is_from": "the Materials Project"}, {"formula": "NiO", "space_group": "Fm-3m", "share_of_atoms": 0.333, "formation_energy_eV_per_atom": -1.234, "structure_is_from": "the Materials Project"}], "energy_above_that_mixture_meV_per_atom": -20}, "notes_on_the_results": {"notes": ["Through its 6 O, each Na shares edges with 6 Na, 4 Ni and 2 Ru, and corners with 4 Ni and 2 Ru. Through its 6 O, Ni shares edges with 6 Na, 3 Ni and 3 Ru, and corners with 6 Na. Through its 6 O, Ru shares edges with 6 Na and 6 Ni, and corners with 6 Na.", "The relaxed crystal is itself among the listed phases, one from Alexandria.", "The magnetic order is undecided, since the lowest states are too close to rank with confidence.", "Occupations of the d shells' natural orbitals, out of 1 for each spin, with U = 2.4 eV on Ni: Ni, majority 1.00 × 3, 0.99 × 2 and minority 1.00 × 3, 0.16 × 2.", "The crystal has moments on Ru, which has no U, and in our tests on such compounds the gap in r²SCAN+U was typically a third of HSE06's."]}, "run_times": {"relaxation_and_ground_state": ["The learned potential PET-OMat, first guess at the structure, which DFT may not use (12 atoms): 6 s on 4 vCPUs (Intel Xeon).", "r²SCAN+U single point, 9 runs (12 atoms): from 11 s (100 k-points, light settings) to 28 s (100 k-points, spin-polarised, light settings) on 4 vCPUs (Intel Xeon), summing to 2.6 min.", "r²SCAN+U single point, 13 runs (spin-polarised): from 5 s (24 atoms, 48 k-points, light settings) to 26 s (24 atoms, 144 k-points) on 16 vCPUs (Intel Xeon), summing to 2.5 min.", "r²SCAN+U relaxation, 5 runs (spin-polarised): from 10 s (24 atoms, 45 k-points, 5 steps) to 19 s (12 atoms, 160 k-points, 5 steps) on 16 vCPUs (Intel Xeon), summing to 69 s.", "r²SCAN+U single point with band energies, 2 runs (24 atoms, 144 k-points, spin-polarised): 27 s (bands at 38 k-points) and 56 s (bands at 146 k-points) on 16 vCPUs (Intel Xeon).", "Together these used 91 vCPU-minutes."]}}